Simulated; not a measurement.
{"formula": "CaMn2O4", "space_group": "Pbcm", "property": "electric field gradients and quadrupole couplings", "method": {"name": "r²SCAN+U (U = 1.7 eV on Mn)", "program": "dft", "known_error": "In our tests on 74 crystals, none a known magnet or with a U, 83 quadrupole couplings lay typically 10% from the measured ones, but small ones can be far off, and in four salts with nearly degenerate d orbitals Fe's Mössbauer splittings were mostly 1.6 to 3 times too large."}, "notes": ["The gradients are for atoms at rest. Vzz is the tensor's principal value of largest size. A coupling is the size of eQVzz/h, for the isotope's tabulated quadrupole moment Q (Stone, IAEA, INDC(NDS)-0833, 2021). A site's number counts its element's sites in the structure's order.", "The gradients are those of the magnetic state, whose order, uneven filling of the orbitals or slight distortion can give a site a gradient or an asymmetry that the structure's symmetry forbids. Where it makes a site's atoms differ, the largest is given. An NQR line leaves out the hyperfine field of that order, which would split it.", "The remaining notes are on the crystal's structure and ground state.", "In our tests on oxides, the gap in r²SCAN with a U missed measured ones by 0.5 eV on average, and was about as often too wide as too narrow.", "r²SCAN+U can choose the wrong magnetic order, or give one to a crystal that really has none."], "caution": "Some of these results are doubtful; see the notes after them.", "values": {"sites": {"Ca": {"Vzz_1e21_V_per_m2": 2.17, "asymmetry": 0.46, "isotope": "43Ca", "quadrupole_coupling_size_MHz": 2.14, "highest_NQR_line_MHz": 0.449}, "Mn": {"Vzz_1e21_V_per_m2": 4.16, "asymmetry": 0.69, "Vzz_axis": "at 89° to its shortest bond (to O)", "isotope": "55Mn", "quadrupole_coupling_size_MHz": 33.2, "highest_NQR_line_MHz": 9.25}, "O1": {"Vzz_1e21_V_per_m2": -6.73, "asymmetry": 0.18, "isotope": "17O", "quadrupole_coupling_size_MHz": 4.16, "highest_NQR_line_MHz": 1.24}, "O2": {"Vzz_1e21_V_per_m2": 6.69, "asymmetry": 0.64, "isotope": "17O", "quadrupole_coupling_size_MHz": 4.14, "highest_NQR_line_MHz": 1.16}, "O3": {"Vzz_1e21_V_per_m2": 2.65, "asymmetry": 0.86, "isotope": "17O", "quadrupole_coupling_size_MHz": 1.64, "highest_NQR_line_MHz": 0.444}}}, "structure": {"cell": {"a": 3.162, "b": 9.994, "c": 9.696}, "sites": [["Ca", "4d", 0.1815, 0.1478, 0.25], ["Mn", "8e", 0.2984, 0.6126, 0.5684], ["O", "4c", 0.093, 0.25, 0], ["O", "4d", 0.3099, 0.8152, 0.25], ["O", "8e", 0.3015, 0.5275, 0.1079]], "relaxed_in": "r²SCAN+U (U = 1.7 eV on Mn)", "starting_structure": "a measured one from the Crystallography Open Database"}, "ground_state": {"method": "r²SCAN+U", "program": "dft", "energy_above_hull_meV_per_atom": 0, "magnetic_order": "antiferromagnetic"}, "notes_on_the_results": {"notes": ["By Löwdin's projections, Mn's d orbitals hold 5.06 electrons, and dxy + dx²−y² − (dxz + dyz)/2 − dz² is −0.32, with z along the axis of Vzz. These counts move charge from anions to cations, so they compare only between sites with like neighbours, and to about 0.03 electron. A positive imbalance makes Vzz more positive, but uneven p orbitals, which aren't counted, often outweigh it.", "Where the asymmetry is near 1, Vzz's sign and axis say little.", "The remaining notes are on the crystal's structure and ground state.", "The electrons with a U may settle in several states, and this is the lowest that a search found in this cell."]}, "run_times": {"this_property": ["r²SCAN+U single point with electric field gradients (56 atoms, 72 k-points, spin-polarised): 46 s on 16 vCPUs (AMD EPYC).", "r²SCAN+U single point (56 atoms, 72 k-points, spin-polarised): 59 s on 16 vCPUs (AMD EPYC).", "Together these used 28 vCPU-minutes."]}}